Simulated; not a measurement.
{"formula": "NH4MnPO4·H2O", "space_group": "Pmn2_1", "property": "infrared spectrum", "method": {"name": "r²SCAN+U+rVV10 (U = 1.7 eV on Mn), from the harmonic vibrations at Γ and the Born charges, with those charges from Berry phases, and with the electronic permittivity in HSE06", "program": "dft", "known_error": "In our tests of r²SCAN on 200 measured infrared and Raman lines of 41 crystals, half of the frequencies were within 1.6% and nine in ten within 7%, soft ones worst, but no intensity was compared with a measurement; none of those tests was on a magnet."}, "notes": ["In our tests HSE06's electronic permittivity was 5% below the measured one in MnO, and 7 to 25% below PBEsol+U's in four oxides.", "By symmetry, the optical modes are 17A2, seen in Raman spectra alone; and 24A1 + 16B1 + 24B2, seen in both Raman and infrared spectra.", "Only a few kinds of bond are examined in naming a mode's motion, so it may also stretch others.", "The lines are at their harmonic, transverse frequencies, and a negative one is imaginary. Stability away from Γ wasn't calculated. Intensities are areas, averaged over directions and for a mole of the formula as it's written. A relative one has the largest as 100, and is null where symmetry forbids the line. Brackets give the direction of the field that is absorbed. Only the main shares of the kinetic energy are given.", "Harmonic stretches of bonds to H lie several per cent above the real ones.", "The remaining notes are on the crystal's structure and ground state.", "In our tests on oxides of divalent Mn or Ni, the gap in r²SCAN with a U was mostly too narrow, by up to 1.8 eV.", "r²SCAN+U+rVV10 can choose the wrong magnetic order, or give one to a crystal that really has none."], "structure": {"cell": {"a": 5.701, "b": 8.806, "c": 4.826}, "sites": [["N", "2a", 0, 0.0271, 0], ["H", "2a", 0, 0.9576, 0.1754], ["H", "2a", 0, 0.9623, 0.8184], ["H", "4b", 0.1358, 0.3013, 0.566], ["H", "4b", 0.1487, 0.0929, 1.004], ["Mn", "2a", 0, 0.4753, 0.1212], ["P", "2a", 0, 0.7005, 0.5533], ["O", "2a", 0, 0.2885, 0.4448], ["O", "2a", 0, 0.6689, 0.8628], ["O", "2a", 0, 0.8728, 0.501], ["O", "4b", 0.2164, 0.6263, 0.4087]], "relaxed_in": "r²SCAN+U+rVV10 (U = 1.7 eV on Mn)", "starting_structure": "a measured one, of the deuterated compound, from the Crystallography Open Database"}, "values": {"infrared_active_lines": 64, "strongest_line_cm-1": null, "as_calculated_for_the_unstable_structure": {"strongest_line_cm-1": 2932, "its_intensity_km_per_mol": 2207, "total_intensity_km_per_mol": 12080, "highest_polar_longitudinal_frequency_cm-1": 3588, "lines": [{"frequency_cm-1": -92, "symmetry": "B1 (∥ a)", "relative_intensity": 6, "raman_active": true, "kinetic_energy": "H 35%, N 32%, O 31%"}, {"frequency_cm-1": -22, "symmetry": "A2", "relative_intensity": null, "raman_active": true, "kinetic_energy": "H 44%, N 35%, O 21%"}, {"frequency_cm-1": 92, "symmetry": "B1 (∥ a)", "relative_intensity": 0, "raman_active": true, "kinetic_energy": "O 63%, N 25%", "motion": "turns PO₄ groups"}, {"frequency_cm-1": 108, "symmetry": "A1 (∥ c)", "relative_intensity": 1, "raman_active": true, "kinetic_energy": "O 43%, N 27%, Mn 20%"}, {"frequency_cm-1": 112, "symmetry": "A2", "relative_intensity": null, "raman_active": true, "kinetic_energy": "O 48%, Mn 25%, P 25%", "motion": "shifts PO₄ groups"}, {"frequency_cm-1": 117, "symmetry": "B2 (∥ b)", "relative_intensity": 0, "raman_active": true, "kinetic_energy": "O 37%, Mn 27%, N 17%"}, {"frequency_cm-1": 122, "symmetry": "A2", "relative_intensity": null, "raman_active": true, "kinetic_energy": "O 74%", "motion": "turns PO₄ groups"}, {"frequency_cm-1": 136, "symmetry": "A1 (∥ c)", "relative_intensity": 0, "raman_active": true, "kinetic_energy": "O 41%, Mn 38%"}, {"frequency_cm-1": 141, "symmetry": "B2 (∥ b)", "relative_intensity": 0, "raman_active": true, "kinetic_energy": "O 68%, Mn 16%"}, {"frequency_cm-1": 154, "symmetry": "B1 (∥ a)", "relative_intensity": 5, "raman_active": true, "kinetic_energy": "O 51%, Mn 45%"}, {"frequency_cm-1": 161, "symmetry": "A2", "relative_intensity": null, "raman_active": true, "kinetic_energy": "O 61%, Mn 29%"}, {"frequency_cm-1": 162, "symmetry": "A1 (∥ c)", "relative_intensity": 0, "raman_active": true, "kinetic_energy": "O 62%, N 16%", "motion": "shifts H₂O groups"}, {"frequency_cm-1": 174, "symmetry": "B2 (∥ b)", "relative_intensity": 1, "raman_active": true, "kinetic_energy": "O 47%, N 22%, Mn 20%"}, {"frequency_cm-1": 187, "symmetry": "B2 (∥ b)", "relative_intensity": 0, "raman_active": true, "kinetic_energy": "O 58%, N 21%"}, {"frequency_cm-1": 187, "symmetry": "A1 (∥ c)", "relative_intensity": 0, "raman_active": true, "kinetic_energy": "N 46%, O 33%", "motion": "shifts NH₄ groups"}, {"frequency_cm-1": 222, "symmetry": "A1 (∥ c)", "relative_intensity": 6, "raman_active": true, "kinetic_energy": "Mn 62%, O 26%"}, {"frequency_cm-1": 228, "symmetry": "A2", "relative_intensity": null, "raman_active": true, "kinetic_energy": "O 75%, H 21%", "motion": "shifts H₂O groups"}, {"frequency_cm-1": 229, "symmetry": "B2 (∥ b)", "relative_intensity": 6, "raman_active": true, "kinetic_energy": "N 60%, O 16%, H 16%", "motion": "shifts NH₄ groups"}, {"frequency_cm-1": 236, "symmetry": "B1 (∥ a)", "relative_intensity": 2, "raman_active": true, "kinetic_energy": "O 74%, H 22%", "motion": "shifts H₂O groups"}, {"frequency_cm-1": 237, "symmetry": "A1 (∥ c)", "relative_intensity": 4, "raman_active": true, "kinetic_energy": "O 41%, N 31%"}, {"frequency_cm-1": 249, "symmetry": "B1 (∥ a)", "relative_intensity": 0, "raman_active": true, "kinetic_energy": "O 56%, H 27%"}, {"frequency_cm-1": 255, "symmetry": "B2 (∥ b)", "relative_intensity": 0, "raman_active": true, "kinetic_energy": "O 73%, N 18%"}, {"frequency_cm-1": 258, "symmetry": "A2", "relative_intensity": null, "raman_active": true, "kinetic_energy": "O 53%, Mn 28%, H 16%"}, {"frequency_cm-1": 264, "symmetry": "A1 (∥ c)", "relative_intensity": 4, "raman_active": true, "kinetic_energy": "O 70%, P 17%"}, {"frequency_cm-1": 278, "symmetry": "A1 (∥ c)", "relative_intensity": 4, "raman_active": true, "kinetic_energy": "O 61%, Mn 27%", "motion": "stretches Mn–O"}, {"frequency_cm-1": 280, "symmetry": "B2 (∥ b)", "relative_intensity": 2, "raman_active": true, "kinetic_energy": "O 48%, Mn 39%", "motion": "stretches Mn–O"}, {"frequency_cm-1": 307, "symmetry": "B2 (∥ b)", "relative_intensity": 5, "raman_active": true, "kinetic_energy": "Mn 54%, O 33%", "motion": "stretches Mn–O"}, {"frequency_cm-1": 314, "symmetry": "A2", "relative_intensity": null, "raman_active": true, "kinetic_energy": "H 65%, O 25%"}, {"frequency_cm-1": 328, "symmetry": "B1 (∥ a)", "relative_intensity": 7, "raman_active": true, "kinetic_energy": "H 53%, O 40%", "motion": "turns H₂O groups"}, {"frequency_cm-1": 329, "symmetry": "A2", "relative_intensity": null, "raman_active": true, "kinetic_energy": "H 63%, N 20%"}, {"frequency_cm-1": 387, "symmetry": "B1 (∥ a)", "relative_intensity": 0, "raman_active": true, "kinetic_energy": "H 69%, O 17%", "motion": "turns NH₄ groups"}, {"frequency_cm-1": 424, "symmetry": "A2", "relative_intensity": null, "raman_active": true, "kinetic_energy": "O 91%", "motion": "bends PO₄ groups"}, {"frequency_cm-1": 427, "symmetry": "B1 (∥ a)", "relative_intensity": 0, "raman_active": true, "kinetic_energy": "O 87%", "motion": "bends PO₄ groups"}, {"frequency_cm-1": 439, "symmetry": "B2 (∥ b)", "relative_intensity": 0, "raman_active": true, "kinetic_energy": "O 67%, H 29%", "motion": "bends PO₄ groups"}, {"frequency_cm-1": 444, "symmetry": "A1 (∥ c)", "relative_intensity": 0, "raman_active": true, "kinetic_energy": "O 91%", "motion": "bends PO₄ groups"}, {"frequency_cm-1": 487, "symmetry": "A1 (∥ c)", "relative_intensity": 0, "raman_active": true, "kinetic_energy": "H 92%", "motion": "turns NH₄ groups"}, {"frequency_cm-1": 496, "symmetry": "B1 (∥ a)", "relative_intensity": 0, "raman_active": true, "kinetic_energy": "H 100%", "motion": "turns NH₄ groups"}, {"frequency_cm-1": 498, "symmetry": "B2 (∥ b)", "relative_intensity": 0, "raman_active": true, "kinetic_energy": "H 64%, O 35%", "motion": "turns NH₄ groups"}, {"frequency_cm-1": 544, "symmetry": "A1 (∥ c)", "relative_intensity": 1, "raman_active": true, "kinetic_energy": "O 78%, P 19%", "motion": "bends PO₄ groups"}, {"frequency_cm-1": 544, "symmetry": "B1 (∥ a)", "relative_intensity": 5, "raman_active": true, "kinetic_energy": "O 71%, P 27%", "motion": "bends PO₄ groups"}, {"frequency_cm-1": 548, "symmetry": "A2", "relative_intensity": null, "raman_active": true, "kinetic_energy": "O 70%, P 24%", "motion": "bends PO₄ groups"}, {"frequency_cm-1": 549, "symmetry": "B2 (∥ b)", "relative_intensity": 4, "raman_active": true, "kinetic_energy": "O 74%, P 24%", "motion": "bends PO₄ groups"}, {"frequency_cm-1": 566, "symmetry": "A2", "relative_intensity": null, "raman_active": true, "kinetic_energy": "H 97%", "motion": "turns NH₄ groups"}, {"frequency_cm-1": 608, "symmetry": "A1 (∥ c)", "relative_intensity": 11, "raman_active": true, "kinetic_energy": "O 72%, P 25%", "motion": "bends PO₄ groups"}, {"frequency_cm-1": 627, "symmetry": "B2 (∥ b)", "relative_intensity": 1, "raman_active": true, "kinetic_energy": "O 69%, P 24%", "motion": "bends PO₄ groups"}, {"frequency_cm-1": 798, "symmetry": "B2 (∥ b)", "relative_intensity": 12, "raman_active": true, "kinetic_energy": "H 94%", "motion": "turns H₂O groups"}, {"frequency_cm-1": 804, "symmetry": "A1 (∥ c)", "relative_intensity": 0, "raman_active": true, "kinetic_energy": "H 88%", "motion": "turns H₂O groups"}, {"frequency_cm-1": 805, "symmetry": "B1 (∥ a)", "relative_intensity": 0, "raman_active": true, "kinetic_energy": "H 99%", "motion": "turns H₂O groups"}, {"frequency_cm-1": 807, "symmetry": "A2", "relative_intensity": null, "raman_active": true, "kinetic_energy": "H 96%", "motion": "turns H₂O groups"}, {"frequency_cm-1": 934, "symmetry": "A1 (∥ c)", "relative_intensity": 3, "raman_active": true, "kinetic_energy": "O 95%", "motion": "stretches P–O symmetrically"}, {"frequency_cm-1": 935, "symmetry": "B2 (∥ b)", "relative_intensity": 2, "raman_active": true, "kinetic_energy": "O 96%", "motion": "stretches P–O symmetrically"}, {"frequency_cm-1": 942, "symmetry": "B1 (∥ a)", "relative_intensity": 42, "raman_active": true, "kinetic_energy": "O 58%, P 42%", "motion": "stretches P–O antisymmetrically"}, {"frequency_cm-1": 963, "symmetry": "A2", "relative_intensity": null, "raman_active": true, "kinetic_energy": "O 56%, P 41%", "motion": "stretches P–O antisymmetrically"}, {"frequency_cm-1": 1009, "symmetry": "B2 (∥ b)", "relative_intensity": 36, "raman_active": true, "kinetic_energy": "O 57%, P 41%", "motion": "stretches P–O antisymmetrically"}, {"frequency_cm-1": 1048, "symmetry": "A1 (∥ c)", "relative_intensity": 29, "raman_active": true, "kinetic_energy": "O 60%, P 38%", "motion": "stretches P–O antisymmetrically"}, {"frequency_cm-1": 1082, "symmetry": "B2 (∥ b)", "relative_intensity": 3, "raman_active": true, "kinetic_energy": "O 60%, P 39%", "motion": "stretches P–O antisymmetrically"}, {"frequency_cm-1": 1103, "symmetry": "A1 (∥ c)", "relative_intensity": 10, "raman_active": true, "kinetic_energy": "O 55%, P 42%", "motion": "stretches P–O antisymmetrically"}, {"frequency_cm-1": 1415, "symmetry": "A1 (∥ c)", "relative_intensity": 0, "raman_active": true, "kinetic_energy": "H 89%", "motion": "bends NH₄ groups"}, {"frequency_cm-1": 1467, "symmetry": "B2 (∥ b)", "relative_intensity": 3, "raman_active": true, "kinetic_energy": "H 87%", "motion": "bends NH₄ groups"}, {"frequency_cm-1": 1469, "symmetry": "A1 (∥ c)", "relative_intensity": 8, "raman_active": true, "kinetic_energy": "H 87%", "motion": "bends NH₄ groups"}, {"frequency_cm-1": 1471, "symmetry": "B2 (∥ b)", "relative_intensity": 4, "raman_active": true, "kinetic_energy": "H 87%", "motion": "bends NH₄ groups"}, {"frequency_cm-1": 1521, "symmetry": "B1 (∥ a)", "relative_intensity": 7, "raman_active": true, "kinetic_energy": "H 87%", "motion": "bends NH₄ groups"}, {"frequency_cm-1": 1558, "symmetry": "A2", "relative_intensity": null, "raman_active": true, "kinetic_energy": "H 88%", "motion": "bends NH₄ groups"}, {"frequency_cm-1": 1590, "symmetry": "A1 (∥ c)", "relative_intensity": 12, "raman_active": true, "kinetic_energy": "H 91%", "motion": "bends H₂O groups"}, {"frequency_cm-1": 1591, "symmetry": "B2 (∥ b)", "relative_intensity": 0, "raman_active": true, "kinetic_energy": "H 91%", "motion": "bends H₂O groups"}, {"frequency_cm-1": 1700, "symmetry": "B2 (∥ b)", "relative_intensity": 0, "raman_active": true, "kinetic_energy": "H 100%", "motion": "bends NH₄ groups"}, {"frequency_cm-1": 1728, "symmetry": "A1 (∥ c)", "relative_intensity": 0, "raman_active": true, "kinetic_energy": "H 99%", "motion": "bends NH₄ groups"}, {"frequency_cm-1": 1731, "symmetry": "A2", "relative_intensity": null, "raman_active": true, "kinetic_energy": "H 100%", "motion": "bends NH₄ groups"}, {"frequency_cm-1": 1806, "symmetry": "B1 (∥ a)", "relative_intensity": 0, "raman_active": true, "kinetic_energy": "H 100%", "motion": "bends NH₄ groups"}, {"frequency_cm-1": 2932, "symmetry": "A1 (∥ c)", "relative_intensity": 100, "raman_active": true, "kinetic_energy": "H 90%", "motion": "stretches N–H antisymmetrically"}, {"frequency_cm-1": 2932, "symmetry": "B2 (∥ b)", "relative_intensity": 0, "raman_active": true, "kinetic_energy": "H 90%", "motion": "stretches N–H antisymmetrically"}, {"frequency_cm-1": 3005, "symmetry": "A1 (∥ c)", "relative_intensity": 3, "raman_active": true, "kinetic_energy": "H 95%", "motion": "stretches N–H"}, {"frequency_cm-1": 3038, "symmetry": "B2 (∥ b)", "relative_intensity": 47, "raman_active": true, "kinetic_energy": "H 97%", "motion": "stretches N–H"}, {"frequency_cm-1": 3312, "symmetry": "A1 (∥ c)", "relative_intensity": 0, "raman_active": true, "kinetic_energy": "H 96%", "motion": "stretches N–H"}, {"frequency_cm-1": 3337, "symmetry": "B2 (∥ b)", "relative_intensity": 29, "raman_active": true, "kinetic_energy": "H 94%", "motion": "stretches N–H"}, {"frequency_cm-1": 3344, "symmetry": "A2", "relative_intensity": null, "raman_active": true, "kinetic_energy": "H 91%", "motion": "stretches N–H antisymmetrically"}, {"frequency_cm-1": 3345, "symmetry": "B1 (∥ a)", "relative_intensity": 46, "raman_active": true, "kinetic_energy": "H 91%", "motion": "stretches N–H antisymmetrically"}, {"frequency_cm-1": 3527, "symmetry": "A1 (∥ c)", "relative_intensity": 24, "raman_active": true, "kinetic_energy": "H 96%", "motion": "stretches O–H symmetrically"}, {"frequency_cm-1": 3532, "symmetry": "B2 (∥ b)", "relative_intensity": 1, "raman_active": true, "kinetic_energy": "H 96%", "motion": "stretches O–H symmetrically"}, {"frequency_cm-1": 3564, "symmetry": "B1 (∥ a)", "relative_intensity": 42, "raman_active": true, "kinetic_energy": "H 92%", "motion": "stretches O–H antisymmetrically"}, {"frequency_cm-1": 3565, "symmetry": "A2", "relative_intensity": null, "raman_active": true, "kinetic_energy": "H 92%", "motion": "stretches O–H antisymmetrically"}]}}, "ground_state": {"method": "r²SCAN+U+rVV10", "program": "dft", "energy_above_hull_meV_per_atom": 0, "magnetic_order": "antiferromagnetic"}, "notes_on_the_results": {"notes": ["No line or strength counts as a value, since the structure is unstable.", "The Born charges, as means over directions and each element's atoms, are −0.83 for N, 0.55 for H, 2.28 for Mn, 3.37 for P and −1.63 for O. A line's dipole needn't follow from the mean Born charges, since their principal values run from 0.21 to 1.40 for H and from −2.61 to −0.88 for O.", "An imaginary frequency means that in r²SCAN+U+rVV10 the crystal would distort along that vibration. Moving the atoms along the vibration at 92i cm⁻¹ would lower the space group to Pc."]}, "run_times": {"this_property": ["r²SCAN+U+rVV10 finite-difference Γ-point phonons with their ground state (28 atoms, 36 k-points, spin-polarised): 11 min on 16 vCPUs (Intel Xeon).", "r²SCAN+U+rVV10 single point with Berry-phase polarisation, 51 runs (28 atoms, 60 k-points, spin-polarised): 10 to 48 s each on 16 vCPUs (Intel Xeon), summing to 16 min.", "HSE06 single point (28 atoms, 12 k-points, spin-polarised): 83 s on 16 vCPUs (Intel Xeon).", "HSE06 DFPT permittivity and Born charges with their ground state (28 atoms, 12 k-points, further k-points of its own for the field's response, spin-polarised): 12 min on 16 vCPUs (Intel Xeon).", "Together these used 11 vCPU-hours."]}}